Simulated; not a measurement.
{"formula": "BaLaZnRuO6", "space_group": "I-4", "property": "band gap", "method": {"name": "HSE06, without phonons or spin–orbit coupling", "program": "dft", "known_error": "In our one test on a magnet of a 4d or 5d metal HSE06's gap was about 2 eV wider than the measured one, and in 44 magnetic insulators of 3d metals it missed by 0.7 eV on average."}, "notes": ["Whether the gap is direct is judged in the zone of the magnetic cell, which is twice as large as the crystal's primitive cell and folds its bands.", "Excitations within a partly filled d shell can absorb light far below this gap.", "The remaining notes are on the crystal's structure and ground state.", "r²SCAN can choose the wrong magnetic order, or give one to a crystal that really has none."], "caution": "The crystal's structure or ground state is in some doubt; see the notes after the results.", "values": {"band_gap_eV": 2.63, "gap_type": "indirect", "least_direct_gap_eV": 2.68}, "structure": {"cell": {"a": 5.602, "c": 8.131}, "sites": [["Ba", "2a", 0, 0, 0], ["La", "2b", 0, 0, 0.5], ["Zn", "2c", 0, 0.5, 0.25], ["Ru", "2d", 0, 0.5, 0.75], ["O", "4f", 0, 0.5, 0.5089], ["O", "8g", 0.1961, 0.2112, 0.7329]], "relaxed_in": "r²SCAN", "starting_structure": "a calculated one from the Materials Project"}, "ground_state": {"method": "r²SCAN", "program": "dft", "energy_above_hull_meV_per_atom": 21, "band_gap_eV": 1.34, "magnetic_order": "antiferromagnetic"}, "notes_on_the_results": {"notes": ["The remaining notes are on the crystal's structure and ground state.", "The ground state leaves out spin–orbit coupling, which is strong on Ru, and can change or remove the moments, and with them the order and any gap."]}, "run_times": {"this_property": ["HSE06 single point with band energies (20 atoms, 30 k-points, bands at 6 k-points, spin-polarised): 69 s on 16 vCPUs (AMD EPYC)."]}}